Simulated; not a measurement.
{"formula": "Zr2CS", "space_group": "P6_3/mmc", "property": "vacancy", "of": {"defect": "Zr vacancy", "charge": 0}, "method": {"name": "r²SCAN supercell, relaxed in a fixed cell", "program": "dft", "known_error": "In 25 pure metals the vacancy's energy was 0.3 eV from the measured one on average and up to 1.1 eV off; no alloy or metallic compound was checked, and of magnetic compounds only two oxides, whose O vacancies were 0.3 and 0.9 eV too high."}, "notes": ["It is in a supercell of 72 atoms that repeats every 10.3 Å.", "In the compound the chemical potential of Zr is at most its element's, and wherever it is lower, the vacancy costs less by as much."], "caution": "Some of these results are doubtful; see the notes after them.", "values": {"formation_energy_with_its_atom_put_in_its_element_eV": 4.39, "the_same_with_no_atom_moved_eV": 4.95, "element_as": "ω-Zr (space group P6/mmm, lower in r²SCAN than its usual form)", "change_of_net_moment_muB": 0.0}, "structure": {"cell": {"a": 3.427, "c": 12.2}, "sites": [["Zr", "4f", "1/3", "2/3", 0.6003], ["C", "2a", 0, 0, 0], ["S", "2c", "1/3", "2/3", 0.25]], "relaxed_in": "r²SCAN", "starting_structure": "a measured one from the Crystallography Open Database"}, "ground_state": {"method": "r²SCAN", "program": "dft", "energy_above_hull_meV_per_atom": 0, "magnetic_order": "none"}, "notes_on_the_results": {"notes": ["The energy with no atom moved is rough, since it adds the gain by relaxing as found on the relaxation's coarser k-points.", "Relaxing moves the nearest atoms: 3 C by 0.12 Å outwards; 3 S by 0.02 Å outwards.", "The final run's finer k-points lowered the vacancy's energy by 0.21 eV, which is included. A learned potential (PET-OMat) gave DFT its first guess, and found no other low minimum by pushing the atoms around this vacancy."]}, "run_times": {"this_property": ["The learned potential PET-OMat, relaxations of a supercell with a vacancy (71 atoms, 1 defect position): 49 s on 16 vCPUs (AMD EPYC).", "r²SCAN relaxation in a fixed cell, 2 runs (3×3×3 k-mesh): 39 s (72 atoms, 4 steps) and 42 s (71 atoms, 6 steps) on 16 vCPUs (AMD EPYC).", "r²SCAN single point, 4 runs (71 atoms): from 33 s (3×3×3 k-mesh) to 96 s (180 k-points) on 16 vCPUs (AMD EPYC), summing to 4.2 min.", "r²SCAN single point, 2 runs (8 atoms): 6 s (243 k-points) and 13 s (1,620 k-points) on 4 vCPUs (AMD EPYC).", "Together these used 1.7 vCPU-hours.", "Its runs, timed or not, include those on the perfect crystal, but not any shared ones behind its element's energy."]}}